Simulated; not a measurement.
{"formula": "Ca3SiO", "space_group": "Pnma", "property": "Seebeck coefficient against doping and temperature", "of": {"carriers": "electrons"}, "method": {"name": "Boltzmann equation at a constant relaxation time, on HSE06's bands with spin–orbit coupling, as our own script fitted them to its levels and r²SCAN's", "program": "The DFT code and BoltzTraP2 26.3.1", "known_error": "In our tests on 16 doped crystals with gaps under 1 eV in r²SCAN, it missed 66 measured coefficients by 20 μV/K in the median, and nine in ten by under 70. Our checks add no k-points between the lines that a note describes, so a value can occasionally be off by several times what they show, above all where many bands cross near an edge, as in a supercell."}, "notes": ["Each mass is that of one parabolic band with as many electrons and the same conductivity or Seebeck coefficient. Those are of the electrons alone, and count the undoped crystal's own among them.", "The values without an axis are for grains of all orientations side by side.", "While one sign of carrier conducts, the coefficient depends on how the relaxation time changes with energy, and not on its length. The second set of values has scattering in proportion to the density of states, which in doped crystals missed measurements by more, nearly always falling short, and sometimes had the wrong sign.", "The highest power factor is sought among the dopings of 10¹⁷ to 10²¹ per cm³ that give the coefficient the carriers' own sign, and leave the Fermi level within 0.5 eV of the gap.", "Doping only moves the Fermi level in the static crystal's bands, which is crude at 10²¹ per cm³. Phonon drag and polarons are left out, and whether the crystal can be so doped or so heated isn't calculated."], "caution": "Some of these results are doubtful; see the notes after them.", "values": {"net_doping_per_cm3": [1e+18, 1e+19, 1e+20, 1e+21], "seebeck_coefficient_microvolt_per_K": {"300 K": [-363, -178, -59, null], "600 K": [-459, -270, -113, null], "900 K": [-201, -323, -158, null]}, "seebeck_coefficient_with_scattering_by_density_of_states_microvolt_per_K": {"300 K": [-305, null, -21, null], "600 K": [-394, -204, -53, null], "900 K": [-244, -253, -88, null]}, "seebeck_coefficient_by_axis_microvolt_per_K": {"a": {"300 K": [-367, -180, -59, null], "600 K": [-461, -272, -113, null], "900 K": [-208, -325, -159, null]}, "b": {"300 K": [null, null, -58, null], "600 K": [null, null, -111, null], "900 K": [null, null, -156, null]}, "c": {"300 K": [-367, -180, -60, null], "600 K": [-461, -272, -114, null], "900 K": [-201, -324, -159, null]}}, "conductivity_over_relaxation_time_1e18_per_ohm_m_s": {"300 K": [null, null, 11, null], "600 K": [0.13, 1.2, 9.9, null], "900 K": [0.21, 1.1, 9.0, null]}, "conductivity_over_relaxation_time_by_axis_1e18_per_ohm_m_s": {"a": {"300 K": [0.15, 1.5, 11, null], "600 K": [0.13, 1.2, 10, null], "900 K": [0.21, 1.1, 9.1, null]}, "b": {"300 K": [null, null, 11, null], "600 K": [null, null, 9.8, null], "900 K": [null, null, 8.9, null]}, "c": {"300 K": [0.15, 1.4, 11, null], "600 K": [0.12, 1.2, 9.8, null], "900 K": [0.21, 1.0, 9.0, null]}}, "undoped_seebeck_coefficient_microvolt_per_K": {"300 K": null, "600 K": 43, "900 K": 57}, "undoped_seebeck_coefficient_with_scattering_by_density_of_states_microvolt_per_K": {"300 K": null, "600 K": -107, "900 K": -64}, "undoped_seebeck_coefficient_by_axis_microvolt_per_K": {"a": {"300 K": null, "600 K": 31, "900 K": 50}, "b": {"300 K": null, "600 K": null, "900 K": null}, "c": {"300 K": -43, "600 K": 46, "900 K": 59}}, "undoped_conductivity_over_relaxation_time_1e18_per_ohm_m_s": {"300 K": null, "600 K": 0.013, "900 K": 0.18}, "undoped_conductivity_over_relaxation_time_by_axis_1e18_per_ohm_m_s": {"a": {"300 K": 8.9e-06, "600 K": 0.012, "900 K": 0.18}, "b": {"300 K": null, "600 K": null, "900 K": null}, "c": {"300 K": 8.9e-06, "600 K": 0.013, "900 K": 0.18}}, "undoped_carriers_of_each_sign_per_cm3": {"300 K": 31000000000000.0, "600 K": 4.9e+16, "900 K": 8.1e+17}, "fermi_level_above_the_conduction_band_bottom_eV": {"300 K": [-0.04, 0.03, 0.17, null], "600 K": [-0.15, -0.02, 0.15, null], "900 K": [-0.25, -0.1, 0.12, null]}, "conductivity_mass_in_electron_masses": {"300 K": [null, null, 0.27, null], "600 K": [0.22, 0.23, 0.29, null], "900 K": [0.26, 0.27, 0.31, null]}, "seebeck_mass_in_electron_masses": {"300 K": [0.36, 0.37, 0.43, null], "600 K": [0.39, 0.4, 0.45, null], "900 K": [0.43, 0.44, 0.47, null]}, "highest_power_factor_over_relaxation_time_1e10_W_per_m_K2_s": {"300 K": null, "600 K": 13, "900 K": 23}, "doping_at_that_power_factor_per_cm3": {"300 K": null, "600 K": 7e+19, "900 K": 1e+20}, "seebeck_coefficient_at_that_power_factor_microvolt_per_K": {"300 K": null, "600 K": -136, "900 K": -137}, "gap_of_these_bands_eV": 0.62}, "structure": {"cell": {"a": 6.638, "b": 9.396, "c": 6.656}, "sites": [["Ca", "4c", -0.0016, 0.25, 0.035], ["Ca", "8d", 0.2366, 0.5177, 0.2634], ["Si", "4c", 0.0055, 0.25, 0.5009], ["O", "4a", 0, 0, 0]], "relaxed_in": "r²SCAN", "starting_structure": "a measured one from the Crystallography Open Database"}, "ground_state": {"method": "r²SCAN", "program": "dft", "energy_above_hull_meV_per_atom": 0, "magnetic_order": "none"}, "notes_on_the_results": {"notes": ["The bands are r²SCAN's, corrected by a fit to HSE06's own levels at 35 k-points. Near the edges the fit misses a point that is left out of it by about 2 meV, on average.", "The bands have a gap of 0.62 eV, against a gap of 0.32 eV in r²SCAN with spin–orbit coupling. HSE06 was made self-consistent on a thin k-mesh, which can widen a narrow gap by about 0.05 eV.", "Within 0.3 eV of their bottom, the conduction bands have minima at Γ (one valley, shared by 2 bands).", "The sums count the calculated bands' states within 1.2 eV of the band edges, with BoltzTraP2's limit on the Fermi function's argument (fd._FD_XMAX) set to 60. For the second set, our script finds the mean squared velocity at each energy in bins of 0.005 meV, on up to eight randomly shifted k-meshes.", "BoltzTraP2 interpolated the bands from 820 k-points that symmetry leaves distinct, and misses further points near the edges by about 2 meV. The crystal's lattice planes lie up to 9.4 Å apart, so each k-point near a band edge was put on a line of 12 across the zone, at right angles to those planes. As a check, the sums were repeated with lines of half as many, and with a Fourier series that is smoother from one line to the next, each time with other random shifts. That changes the given tables of Seebeck coefficients and conductivities by 5% or less, with a coefficient's size taken as at least 86 μV/K and at most 500. Any that it changes by over 5%, or doesn't give, is null, as is an axis's coefficient wherever its conductivity is. So is any mass or power factor that rests on one, or itself changes by over 10%, or whose best doping isn't settled.", "The undoped crystal's own electrons and holes change the coefficient by 10 μV/K or more up to 10¹⁸ per cm³ at 900 K, and the second set's often at heavier doping and lower temperature too. Those values hang on the gap, and on giving electrons and holes the same relaxation time.", "The undoped values hang on the gap, and the coefficient above all on the assumption that electrons and holes have the same relaxation time. At 600 and 900 K the two sets disagree even in its sign, so the bands alone don't settle it. At 300 and 600 K they hold only for a perfect crystal, since a real one's defects can outnumber so few carriers.", "A Seebeck coefficient is also null where the Fermi level would lie over 0.5 eV beyond the gap, which wasn't calculated.", "The remaining notes are on the crystal's structure and ground state.", "In r²SCAN, a gap as narrow as this crystal's is often half the real one, or less."]}, "run_times": {"this_property": ["r²SCAN+SOC single point with band energies, 15 runs (20 atoms, 54 k-points): from 15 s (bands at 5 k-points) to 5.7 min (bands at 79 k-points) on 16 vCPUs, summing to 22 min.", "Gaussian-process model of a hybrid's correction to the bands, 3 runs: 2 s each on 4 vCPUs (AMD EPYC), summing to 6 s.", "HSE06+SOC single point with band energies, 2 runs (20 atoms, 8 k-points, light settings): 1.8 min (bands at 12 k-points) and 2.5 min (bands at 18 k-points) on 32 vCPUs (AMD EPYC).", "BoltzTraP2, band interpolation and Boltzmann transport, 3 runs (20 atoms, 12 bands): from 14 s to 24 s (both of those: 820 irreducible k-points) on 4 vCPUs (AMD EPYC), summing to 60 s.", "BoltzTraP2, band interpolation and search for valleys (20 atoms, 12 bands, 279 irreducible k-points): 7 s on 4 vCPUs (AMD EPYC).", "Together these used 8.2 vCPU-hours."]}}